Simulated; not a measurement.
{"formula": "HfTiPd2", "space_group": "P2_1/m", "property": "magnetic moments under pressure", "method": {"name": "r²SCAN, from cells of slightly less and more volume with the shape and atoms relaxed, at 0 K", "program": "dft", "known_error": "In our tests of r²SCAN on three strongly magnetic metals, the net moment's fall with pressure was within 12% of the measured one in two of them, but three times too small in YFe₂, and in 29 crystals whose d ln m/d ln V was 1 or more, another meta-GGA found no magnetic order in half, and typically differed by a factor of two in the rest."}, "notes": ["The values leave out spin–orbit coupling.", "The remaining notes are on the crystal's structure and ground state.", "r²SCAN can give a metal moments that are too large, or that the real one lacks, and can choose the wrong order."], "structure": {"cell": {"a": 4.995, "b": 4.662, "c": 5.772, "beta": 93.74}, "sites": [["Hf", "2e", 0.1991, 0.25, 0.2268], ["Ti", "2e", 0.2135, 0.25, 0.7232], ["Pd", "2e", 0.6824, 0.25, 0.0088], ["Pd", "2e", 0.6873, 0.25, 0.5059]], "relaxed_in": "r²SCAN", "starting_structure": "a calculated one from the Alexandria database"}, "values": {"log_moment_slope_with_log_volume": 1.67, "hydrostatic_bulk_modulus_GPa": 152}, "ground_state": {"method": "r²SCAN", "program": "dft", "energy_above_hull_meV_per_atom": 61, "magnetic_order": "antiferromagnetic"}, "notes_on_the_results": {"notes": ["With 2% less and more volume (steps of 0.02 in ln V), and the shape and atoms relaxed, in the same magnetic order, the pressure changes by +3.19 and −2.90 GPa, which is a bulk modulus of 152 GPa. Each 1% of volume changes a by 0.36%, b by 0.25% and c by 0.41%, and the angles too.", "The integral of the spin density's size, which is 0.28 μB per atom, changes by −3.40% when squeezed and by +3.28% when stretched, so d ln m/d ln V is 1.67.", "The remaining notes are on the crystal's structure and ground state.", "The crystal's relaxation began in space group Pmmn with 8 atoms in the primitive cell, and didn't keep that symmetry."]}, "run_times": {"this_property": ["r²SCAN relaxation in a fixed cell, 11 runs (32 atoms, 210 k-points, spin-polarised): from 3.6 min (1 step) to 8.8 min (4 steps) on 16 vCPUs (Intel Xeon), summing to 65 min."]}}